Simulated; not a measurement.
{"formula": "Ga2CrTe4", "space_group": "P-3m1", "property": "optical response and colour of a metal", "method": {"name": "r²SCAN+rVV10", "program": "dft", "known_error": "In our tests on 21 metals, its reflectance near 633 nm missed the measured one by 4 percentage points in the median, but by 19 to 28 in copper, TiN and AuAl₂, and in an earlier test by 38 in VN."}, "notes": ["The spectrum is that of independent particles, without local fields or spin–orbit coupling. The free electrons' damping isn't calculated, but taken as 0.1 eV. The transitions between bands are smeared by 0.1 eV, and their lifetimes, which would smooth peaks and dips, are left out.", "A reflectance is a flat surface's at normal incidence, and the colour is that of its mirror reflection in daylight. They and ε are means over polarisations. The film is free-standing and has that mean ε, and the sunlight is AM1.5G. The sphere is far smaller than the wavelength, and a value for a range is a mean over photon energy.", "These are the figures of the magnetic order that is given, and can change much with that order. The plasma energy and colour can be far off if the moments are false. Local fields would change ε most for light polarised perpendicular to its layers.", "The lowest plasmon is taken as the first energy at which ε₁ rises through zero with an ε₂ under 2, or under 5 if that zero is sharp. The strongest peak of energy loss can lie far higher. Over 8 eV ε₁ often grazes zero, so the plasmon can be many eV wide, and another zero could have counted. Its energy hasn't been tested against measurement.", "The remaining notes are on the crystal's structure and ground state.", "r²SCAN+rVV10 can give a metal moments that are too large, or that the real one lacks, and can choose the wrong order."], "caution": "The crystal's structure or ground state is in some doubt; see the notes after the results.", "structure": {"cell": {"a": 4.144, "c": 13.867}, "sites": [["Ga", "2d", "1/3", "2/3", 0.2912], ["Cr", "1a", 0, 0, 0], ["Te", "2d", "1/3", "2/3", 0.1031], ["Te", "2d", "1/3", "2/3", 0.6215]], "relaxed_in": "r²SCAN+rVV10", "starting_structure": "a calculated one, made by putting other elements into a structure from the Materials Project or the Crystallography Open Database and relaxing it with the learned potential PET-OMat"}, "values": {"unscreened_plasma_energy_of_free_electrons_eV": 2.05, "least_unscreened_plasma_energy_over_polarisations_eV": 1.9, "polarisation_of_plasmon_and_onset": "across c", "lowest_plasmon_eV": 15.83, "interband_onset_eV": null, "reflectance_percent": {"450 nm": 36, "550 nm": 30, "633 nm": 29, "650 nm": 30}, "permittivity_at_633_nm": {"ε1": 8.5, "ε2": 5.3}, "interband_ε2": {"0.5 eV": 5.5, "0.75 eV": 3.4, "1 eV": 3.6, "1.25 eV": 5.5, "1.5 eV": 4.4, "2 eV": 5.0, "3 eV": 10, "5 eV": 11}, "colour_CIELAB": {"L*": 62, "a*": 1, "b*": -7, "C*": 7}, "sunlight_absorbed_by_an_opaque_piece_percent": 69, "daylight_through_a_10_nm_film_percent": 54, "width_of_hyperbolic_range_eV": 0.0, "absorption_of_a_small_sphere_in_water_um2_per_um3": {"400 to 700 nm": 7.0, "700 to 1350 nm": 4.0}, "mean_interband_ε2_from_800_to_2500_nm": 4.2}, "ground_state": {"method": "r²SCAN+rVV10", "program": "dft", "energy_above_hull_meV_per_atom": 43, "magnetic_order": "ferromagnetic", "kind_of_order_is_decided_in_this_method": false}, "notes_on_the_results": {"notes": ["The free electrons' plasma energy is 2.05 eV (2.1 across c and 1.9 along c). The plasmon is given for light polarised across c, where the crystal conducts best. That polarisation's ε₁ first rises through zero at 0.62 eV, but with an ε₂ of 4.0 that is too damped to count as a plasmon. With such a loss a zero counts only if its width is under a fifth of its energy, and this one's width is 0.17 eV, which depends on the assumed damping. The lowest zero that is sharp, or has little loss, is the plasmon at 15.83 eV.", "Up to 8 eV, the mean ε₂ of the transitions between bands has local peaks of 6.1 at 1.3 eV, 13 at 4.0 eV and 11 at 5.0 eV. For light polarised across c, the ε₂ of the transitions between bands is already over 1 at 0.3 eV, the lowest energy that is looked at, so no onset is given. A clear window, in which it stays under 1 just above the plasmon, is looked for only where the plasmon lies under 5 eV.", "At 633 nm, depending on the polarisation, it reflects 28% across c and 32% along c, a contrast of 4 points.", "Between 0.5 and 5 eV, a small sphere of it in water absorbs with its most prominent peak at 0.59 eV, where its cross-section for each volume is 12 μm² per μm³ and ε is −1.8 + 4.2i for the polarisation that absorbs most. By 5 eV that cross-section has risen further, to 42. The sphere's plasmon needs ε₁ near −3.5 and a small ε₂.", "From 5.12 eV to 5.62 eV, ε₁ is negative for one polarisation and positive for another. But to count as hyperbolic it has to be larger in size than ε₂ in both, and no such range is 0.05 eV wide. Within that stretch it comes nearest at 5.44 eV, where ε is −1.7 + 9.0i across c and 0.42 + 9.0i along c.", "The remaining notes are on the crystal's structure and ground state.", "The magnetic order is undecided, since the lowest states are too close to rank with confidence."]}, "run_times": {"this_property": ["r²SCAN+rVV10 single point with independent-particle optics (7 atoms, 576 k-points, 62 empty bands, spin-polarised): 9.8 min on 16 vCPUs (AMD EPYC)."]}}